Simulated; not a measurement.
{"formula": "CuSc2Se4", "space_group": "Fd-3m", "property": "electric field gradients and quadrupole couplings", "method": {"name": "r²SCAN", "program": "dft", "known_error": "In our tests on 74 crystals, 83 quadrupole couplings of various elements lay typically 10% from the measured ones, and within 25% four times in five, though small ones can be far off."}, "notes": ["The gradients are for atoms at rest. Vzz is the tensor's principal value of largest size. A coupling is the size of eQVzz/h, for the isotope's tabulated quadrupole moment Q (Stone, IAEA, INDC(NDS)-0833, 2021)."], "caution": "Some of these results are doubtful; see the notes after them.", "values": {"sites": {"Cu": {"Vzz_1e21_V_per_m2": 0.0}, "Sc": {"Vzz_1e21_V_per_m2": 0.67, "asymmetry": 0.0, "Vzz_axis": "along ⟨111⟩", "isotope": "45Sc", "quadrupole_coupling_size_MHz": 3.56, "highest_NQR_line_MHz": 0.763}, "Se": {"Vzz_1e21_V_per_m2": 7.97, "asymmetry": 0.0}}}, "structure": {"origin_choice": 2, "cell": {"a": 10.884}, "sites": [["Cu", "8a", 0.125, 0.125, 0.125], ["Sc", "16d", 0.5, 0.5, 0.5], ["Se", "32e", 0.2526, 0.2526, 0.2526]], "relaxed_in": "r²SCAN", "starting_structure": "a calculated one from the Open Quantum Materials Database"}, "ground_state": {"method": "r²SCAN", "program": "dft", "energy_above_hull_meV_per_atom": 51, "magnetic_order": "none"}, "notes_on_the_results": {"notes": ["Among the atoms of Sc, Vzz lies along 4 different directions.", "At Se, a coarser mesh of k-points may change the gradient by up to a quarter, or by 0.04 × 10²¹ V/m² where it is small."]}, "run_times": {"this_property": ["r²SCAN single point with electric field gradients (14 atoms, 9×9×9 k-mesh): 9 s on 16 vCPUs (AMD EPYC).", "r²SCAN single point with electric field gradients (14 atoms, 7×7×7 k-mesh): 19 s on 4 vCPUs (AMD EPYC).", "Together these used 3.7 vCPU-minutes."]}}